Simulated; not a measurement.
{"formula": "La2MgTiO6", "space_group": "C2/m", "property": "refractive index and optical absorption", "method": {"name": "r²SCAN by independent particles, moved to HSE06's gap, without excitons, local fields, phonons or spin–orbit coupling", "program": "dft", "known_error": "In our tests on 54 crystals with direct gaps over 1.2 eV, it missed the refractive index measured below the gap by 3% on average, while Abbe numbers were about a quarter too high, and absorption near the edge was often only half the measured."}, "notes": ["r²SCAN misplaces the f levels of La, so the transitions from or to them are unreliable.", "The onsets share the error of HSE06's gap. In our tests on 35 oxides of early transition metals to which it gave over 4 eV, HSE06's gap was always wider than the measured one, mostly an edge of absorption, by 1.0 eV on average.", "The remaining notes are on the crystal's structure and ground state.", "In a wide-gap oxide of Ti, V, Nb, Ta, Mo or W, the gap in r²SCAN is typically 0 to 15% below the measured edge of absorption, by our tests."], "structure": {"cell": {"a": 9.626, "b": 5.537, "c": 5.593, "beta": 125.38}, "sites": [["La", "4i", 0.2505, 0, 0.7419], ["Mg", "2a", 0, 0, 0], ["Ti", "2d", 0, 0.5, 0.5], ["O", "4i", 0.2575, 0, 0.1733], ["O", "8j", 0.0459, 0.2548, 0.303]], "relaxed_in": "r²SCAN", "starting_structure": "a calculated one from the Alexandria database"}, "values": {"refractive_index_at_long_wavelengths": 2.12, "electronic_permittivity": 4.5, "refractive_index_at_589_nm": 2.17, "refractive_index_at_589_nm_by_polarisation": {"perpendicular to the bc plane": 2.15, "along b": 2.16, "along c": 2.2}, "birefringence_at_long_wavelengths": 0.047, "birefringence_at_589_nm": 0.049, "abbe_number": 32, "onset_of_direct_absorption_at_1_per_μm_eV": 5.06, "onset_above_band_gap_eV": 0.09, "onset_of_direct_absorption_at_10_per_μm_eV": 5.19, "direct_absorption_at_589_nm_per_μm": 0, "efficiency_of_an_ideal_solar_cell_0.5_μm_thick_by_direct_absorption_percent": 0.0}, "ground_state": {"method": "r²SCAN", "program": "dft", "energy_above_hull_meV_per_atom": 5, "magnetic_order": "none"}, "notes_on_the_results": {"notes": ["Every transition is moved up by 1.19 eV, which makes the least direct gap 5.00 eV, as in HSE06. That is also its band gap, to within 0.02 eV.", "The transition across r²SCAN's least direct gap, at Γ, is weak: its Kane energy 2|p|²/m is 0.18 eV, as a mean over polarisations. The first transition at that point whose mean Kane energy is 1 eV or more lies 1.09 eV higher.", "Some polarisation reaches 1 per μm at 5.01 eV, and at 5.14 eV all of them do, a spread of 0.12 eV. The first polarisation lies along b and the last at 6° from c, 90° apart.", "Up to 12 eV, the mean ε₂, smoothed by 0.1 eV, has peaks of 4.6 at 6.3 eV and 7.0 at 9.3 eV.", "The remaining notes are on the crystal's structure and ground state.", "The crystal lies 5 meV per atom above another structure of this formula, a measured one (COD 1521493) in space group P2_1/c."]}, "run_times": {"this_property": ["HSE06 single point with band energies (10 atoms, 48 k-points, bands at 6 k-points): 11 s on 16 vCPUs (AMD EPYC).", "r²SCAN single point with independent-particle optics (10 atoms, 5×5×5 k-mesh, 97 bands, k·p interpolation between the k-points): 67 s on 4 vCPUs (AMD EPYC).", "r²SCAN single point with independent-particle optics (10 atoms, 5×5×5 k-mesh, 1 k-point for the optics, 46 empty bands): 15 s on 4 vCPUs (AMD EPYC).", "Together these used 8.4 vCPU-minutes."]}}